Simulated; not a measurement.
{"formula": "CaBiRuO6", "space_group": "P-31c", "property": "surface energy and band edges", "of": {"face": "(2 -1 -1 2)", "termination": "O, with half a plane of CaO2 at 0.12 Å and O at 0.40 Å beneath it as cut"}, "method": {"name": "r²SCAN on a slab, with HSE06 for the band edges that are marked so", "program": "dft", "known_error": "Magnets with a gap are untested, and on ten faces of other crystals ionisation energies were on average 0.8 eV too low in r²SCAN and 0.4 eV off in HSE06, and up to 1.7 and 1.1 too low."}, "notes": ["The slab was started in the crystal's magnetic order, and no other was tried at the face.", "The moments are sizes, for each element's outermost atoms, however deep those lie. Each is within a sphere whose radius is about 0.4 of its atom's shortest bond, so a change in that bond at the face changes the value by that alone.", "The cut isn't flat, but goes round some atoms.", "The slab's atoms weren't shaken in DFT, so any distortion that orders the orbitals at the face may have been missed. In our tests with a U on six faces whose ions have a choice of orbitals, shaking lowered two surface energies, by 12 and 23%.", "The slab is bare and stoichiometric. A learned potential (PET-OMat) chose its cut and starting positions, from which r²SCAN relaxed it, with its middle held. A reconstruction may have been missed.", "The remaining notes are on the crystal's structure and ground state.", "The magnetic orders were compared without spin–orbit coupling, which is strong on Ru, and can change which is lowest.", "r²SCAN can choose the wrong magnetic order, or give one to a crystal that really has none."], "caution": "Some of these results are doubtful; see the notes after them.", "structure": {"cell": {"a": 5.375, "c": 9.853}, "sites": [["Ca", "2b", 0, 0, 0], ["Bi", "2c", "1/3", "2/3", 0.25], ["Ru", "2d", "2/3", "1/3", 0.25], ["O", "12i", 0.0256, 0.3763, 0.6392]], "relaxed_in": "r²SCAN", "starting_structure": "a calculated one from the Alexandria database", "slab": {"atoms": 180, "thickness_A": 23.6, "surface_cell": {"a": 9.3, "b": 11.23, "gamma": 90.0}}}, "values": {"surface_energy_J_per_m2": 0.67, "ionisation_energy_eV": 6.13, "electron_affinity_eV": 5.34, "ionisation_energy_hse06_eV": 7.06, "electron_affinity_hse06_eV": 5.03, "gap_at_face_eV": 0.79, "tensile_surface_stress_averaged_over_directions_N_per_m": 0.4, "outer_atoms_move_out_from_slab_middle_A": {"O": {"least": -0.27, "greatest": 0.36}}, "moment_within_spheres_of_topmost_atoms_μB": {"Ru": 0.33}, "their_moment_within_spheres_in_the_crystal_μB": {"Ru": 1.44}}, "ground_state": {"method": "r²SCAN", "program": "dft", "energy_above_hull_meV_per_atom": 30, "magnetic_order": "antiferromagnetic"}, "notes_on_the_results": {"notes": ["Relaxing moves Ca atoms by up to 2.3 Å, so the values are of a face that has rearranged, and may no longer end as it was cut.", "The cut breaks 9.6 Ca–O (2.39 Å) and 7.7 Bi–O (2.12 to 2.13 Å) bonds per nm², for the two new faces together.", "The values leave out spin–orbit coupling, which takes the crystal's gap from 0.79 to 0.80 eV, and can move both band edges.", "The remaining notes are on the crystal's structure and ground state.", "A non-collinear magnetic order, of which none was calculated, is likely to be lower.", "Without a U, the gap in r²SCAN of a compound with moments on an open d shell can be several times too narrow."]}, "run_times": {"this_property": ["The learned potential PET-OMat, first guess at the structure, which DFT may not use (36 atoms): 7 s on 4 vCPUs (AMD EPYC).", "The learned potential PET-OMat, screening and relaxations of candidate slabs, 4 runs: from 95 s (at most 96 atoms, 1 face) to 17 min (at most 200 atoms, 10 faces) on 16 vCPUs (AMD EPYC), summing to 24 min.", "r²SCAN relaxation in a fixed cell, 7 runs (spin-polarised, cell with vacuum): from 6.1 min (72 atoms, 15 k-points, 8 steps) to 19 min (180 atoms, 6 k-points, 7 steps) on 16 vCPUs (Intel Xeon), summing to 84 min.", "r²SCAN single point, 14 runs (spin-polarised): from 32 s (36 atoms, 96 k-points) to 32 min (108 atoms, 44 k-points, cell with vacuum) on 16 vCPUs, summing to 93 min.", "r²SCAN single point (108 atoms, 66 k-points, spin-polarised, cell with vacuum): 19 min on 32 vCPUs (Intel Xeon).", "r²SCAN single point with band energies, 5 runs (spin-polarised): from 30 s (36 atoms, 16 k-points, bands at 1 k-point) to 37 min (108 atoms, 44 k-points, bands at 22 k-points, cell with vacuum) on 16 vCPUs, summing to 76 min.", "HSE06 single point with band energies (36 atoms, 16 k-points, bands at 3 k-points, spin-polarised): 2.2 min on 16 vCPUs (Intel Xeon).", "HSE06 single point, 2 runs (spin-polarised, cell with vacuum): 9.3 min (72 atoms, 6 k-points) and 20 min (108 atoms, 4 k-points) on 16 vCPUs (Intel Xeon).", "HSE06 single point (72 atoms, 8 k-points, spin-polarised, cell with vacuum): 15 min on 32 vCPUs (Intel Xeon).", "Together these used 100 vCPU-hours.", "These runs were for 4 cuts of its faces together."]}}